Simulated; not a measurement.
{"formula": "Ti4AgAu", "space_group": "P4/mmm", "property": "Mössbauer parameters", "of": {"nucleus": "197Au"}, "method": {"name": "r²SCAN", "program": "dft", "known_error": "Those of linear gold(I) were 11 to 38% too small, and those of square-planar gold(III) up to 1.9 mm/s off, most of all where the measured one is near zero."}, "notes": ["Spin–orbit coupling is left out, which can move the gradients at and beside Au. In our tests it moved some heavy elements' by next to nothing, and Bi's in Bi₂Se₃ by over half.", "The line was fitted to shifts from −1.47 to +2.45 mm/s, so one outside that range may be further off."], "values": {"sites": {"Au": {"isomer_shift_mm_per_s": null, "quadrupole_splitting_mm_per_s": -1.79, "Vzz_1e21_V_per_m2": -16.8, "asymmetry": 0, "Vzz_axis": "along c"}}}, "structure": {"cell": {"a": 2.979, "c": 11.514}, "sites": [["Ti", "2g", 0, 0, 0.3332], ["Ti", "2h", 0.5, 0.5, 0.1726], ["Ag", "1a", 0, 0, 0], ["Au", "1d", 0.5, 0.5, 0.5]], "relaxed_in": "r²SCAN", "starting_structure": "a calculated one from the Open Quantum Materials Database"}, "ground_state": {"method": "r²SCAN", "program": "dft", "energy_above_hull_meV_per_atom": 72, "magnetic_order": "none"}, "notes_on_the_results": {"notes": ["The parameters are for atoms at rest. Velocities are for the γ ray of 77.3 keV. The splitting has the sign of eQVzz, for the ground level's tabulated quadrupole moment Q of +547 mb (Stone, IAEA, INDC(NDS)-0833, 2021).", "At Au the isomer shift comes out as +4.84 mm/s.", "By Löwdin's projections in the DFT code, Au's d orbitals hold 9.60 electrons, and dxy + dx²−y² − (dxz + dyz)/2 − dz² is 0.00, with z along the axis of Vzz. These counts move charge from anions to cations, so they compare only between sites with like neighbours, and to about 0.03 electron. A positive imbalance makes Vzz more positive, but uneven p orbitals, which aren't counted, often outweigh it.", "The isomer shift is against a source in Pt, from the density at the nucleus by a straight line that is fitted to the measured shifts of 12 sites. It misses those by nearly a fifth of their range, so the shift isn't given as a value."]}, "run_times": {"this_property": ["r²SCAN single point with electric field gradients (6 atoms, 3,610 k-points): 44 s on 4 vCPUs (Intel Xeon).", "r²SCAN single point with electric field gradients on a coarser k-mesh as a check (6 atoms, 1,800 k-points): 35 s on 4 vCPUs (Intel Xeon).", "r²SCAN single point (6 atoms, 864 k-points): 20 s on 4 vCPUs (AMD EPYC).", "Together these used 6.6 vCPU-minutes."]}}